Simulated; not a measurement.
{"what": "The passage of one Ir atom through monolayer 1T-SnS₂ with no defect.", "series": ["Metals through monolayer 1T-SnS₂ with no defect (the metal changes)", "Ir through openings in monolayer 1T-SnS₂ (the opening changes)", "Ir through sheets with no defect (the sheet changes)"], "method": "Plane-wave PAW DFT in our DFT code, with a smooth cutoff about 570 eV, Gaussian smearing of 0.01 eV, a dipole correction and a search for lower electronic states at each minimum and top. Structures, and every value that names no other method, are from r²SCAN+rVV10 on Γ alone, at its own lattice constant. The values of HSE06+rVV10, rev-vdW-DF2, RPBE are single points at those structures, and not their own minima or saddles. HSE06's rVV10 has our DFT code's own fitted damping. RPBE has no dispersion. Each value under energies includes the change that r²SCAN+rVV10 gave on a Γ-centred 3×3 k-mesh. The periodic cell is neutral, with one guest, and the sheet free-standing, with no substrate, metal film or field. Energies are static, with no zero-point or thermal terms, and with collinear spin and no spin–orbit coupling.", "search": "The learned potential PET-MAD-S 1.6 proposed the structures: it dropped the atom on up to ten spots of each face (or of one, where they're alike) and put it at 16 random places in the sheet, all within 2.4 Å of the cell's middle, and relaxed 5 ways through, of which 2 had their minima relaxed in DFT. The minima and tops given here were then relaxed in r²SCAN+rVV10, with every atom free and the cell fixed, the tops by a climbing elastic band. The atom was also dropped on any of the usual sites that those lacked in r²SCAN+rVV10 itself. The path is the lowest over all those hops, which may be joined through copies by symmetry. Hops that looked far lower than the highest weren't climbed. No path was tried on which the atom stays behind in place of one of the sheet's, so a lower route may exist.", "lab_check": "The barriers are unchecked, as we found no measured one for a metal's passage through a known opening. Against related measurements, mostly on supported sheets or bulk crystals, r²SCAN+rVV10 missed two of our marks. Taking a top under the free atom's energy plus 0.3 eV as passable, it gave 4 of 5 reported outcomes (3 of them inferred with DFT's help), but not the only one that was blocked, Au at bilayer silica. For K on graphene it gave a binding 46% (0.46 eV) stronger, and a height just over 7% lower, than those on graphite, against marks of 25% and 7%. It met our marks on 6 bond lengths in graphene's holes (1.2% off on average; 4 are EXAFS fits of N-doped carbon powders) and on adatoms' sites and magnetism (5 of 6 right, but not Co's site).", "known_errors": "The search can miss a lower path or minimum. A second one, with other random starts and twice the effort, moved 5 of 58 random cases' barriers by over 0.1 eV: one down by 0.4 eV (53%), and four up by 8 to 14%. Another learned potential led DFT to a barrier over 0.1 eV lower in 2 of 27 (by 4 to 5%), and to such a deeper minimum in 1 of 28 (by 7% of its binding). Cells about twice as large moved 10 barriers by 0.05 eV on average (1.5% of their mean, but 45% of the smallest), and their binding energies by up to 7%, though the cases that depend most on the k-mesh weren't among them. In 4 cases VASP, on the same structures, differed by up to 0.02 eV in the barrier (at most 8%) and up to 0.13 eV in the binding energy (29% of that one).", "definitions": "A minimum counts if the guest has pulled none of the sheet's atoms from its place, or else only where no other was found. A landing is the lowest such one that an atom dropped from that side relaxed into, which can lie within the sheet, or at which the proposed paths stopped at over 2.0 Å from the middle on that side, if the way from there has the same top. A barrier is the path's top over that landing, so it leaves out the energy to get away again afterwards. The binding energy is the free atom's and the empty sheet's, less that of the deepest minimum that counts, which needn't lie on the path. A height is over the sheet's middle plane, as that lies about the atom. The solid metal is fcc Ir. An atom is out of its place if it has lost over half of its bonds or, except at a landing, if the guest has taken its site. Such exchanges weren't searched for, and can lie much deeper.", "empty_sheet": {"cell": "Sn16S32", "unstrained_lattice_constant_A": 3.655, "faces_are_alike": true, "widest_straight_channel_radius_to_the_nuclei_A": 1.21, "cell_moment_muB": {"r²SCAN+rVV10": 0.0, "HSE06+rVV10": 0.0, "rev-vdW-DF2": 0.0, "RPBE": 0.0}, "highest_filled_and_lowest_empty_level_from_the_upper_vacuum_eV": {"r²SCAN+rVV10": [-7.16, -5.14], "HSE06+rVV10": [-7.49, -4.97]}}, "free_atom_moment_muB": {"r²SCAN+rVV10": 3.0, "HSE06+rVV10": 3.0, "rev-vdW-DF2": 3.0, "RPBE": 3.0}, "energies": {"barrier_from_above_eV": {"r²SCAN+rVV10": 1.79, "HSE06+rVV10": 1.69, "rev-vdW-DF2": 1.8, "RPBE": 1.86}, "binding_energy_eV": {"r²SCAN+rVV10": 5.67, "HSE06+rVV10": 5.38, "rev-vdW-DF2": 6.13, "RPBE": 4.99}, "top_over_the_free_atom_eV": {"r²SCAN+rVV10": -3.88, "HSE06+rVV10": -3.68, "rev-vdW-DF2": -4.33, "RPBE": -3.13}, "deepest_minimum_over_the_solid_metal_eV": {"r²SCAN+rVV10": 1.91}, "top_over_the_solid_metal_eV": {"r²SCAN+rVV10": 3.71}}, "rates": {"about": "log₁₀ of the passages a second of an atom at the upper landing, by Arrhenius's law with an assumed, and not calculated, attempt frequency of 10¹³ per second. It leaves out getting away on the far side, and the atom's leaving by easier ways.", "at_100_C": {"r²SCAN+rVV10": -11.2, "HSE06+rVV10": -9.8, "rev-vdW-DF2": -11.3, "RPBE": -12.1, "spread_in_decades": 2.3}, "at_400_C": {"r²SCAN+rVV10": -0.4, "HSE06+rVV10": 0.3, "rev-vdW-DF2": -0.5, "RPBE": -0.9, "spread_in_decades": 1.3}}, "top_of_the_path": {"nearest_neighbours_A": {"S": [2.12, 2.64, 2.64], "Sn": [2.46, 2.57, 2.57]}, "guest_hirshfeld_moment_muB": 0.38, "guest_bader_charge_e": -0.33, "sheet_bonds_opened": ["S–Sn from 2.57 to 3.43 Å", "S–Sn from 2.57 to 3.13 Å", "S–Sn from 2.57 to 3.70 Å", "S–Sn from 2.57 to 3.43 Å", "S–Sn from 2.57 to 3.13 Å"], "largest_move_of_a_sheet_atom_A": 1.23, "cell_moment_muB": {"r²SCAN+rVV10": 1.0, "HSE06+rVV10": 1.0, "rev-vdW-DF2": 1.0, "RPBE": 1.0}, "highest_filled_and_lowest_empty_level_from_the_upper_vacuum_eV": {"r²SCAN+rVV10": [-5.42, -5.18], "HSE06+rVV10": [-5.81, -5.01]}, "energy_of_bending_the_sheet_alone_eV": 4.94}, "structures": {"about": "Cartesian positions in Å, from r²SCAN+rVV10, of the guest and of 24 of the sheet's atoms about its way.", "cell": [[14.62, 0.0, 0.0], [-7.31, 12.662, 0.0], [0.0, 0.0, 17.0]], "empty": ["Sn -0.91 1.58 0.00", "S 0.91 0.53 1.46", "S -0.91 -0.53 -1.46", "S -0.91 3.69 1.46", "S -2.74 2.64 -1.46", "Sn 2.74 -4.75 0.00", "Sn 0.91 -1.58 0.00", "S 2.74 -2.64 1.46", "S 0.91 -3.69 -1.46", "Sn 2.74 1.58 0.00", "S 4.57 0.53 1.46", "S 2.74 -0.53 -1.46", "Sn 0.91 4.75 0.00", "S 2.74 3.69 1.46", "S 0.91 2.64 -1.46", "Sn 4.57 -1.58 0.00", "S -4.57 -2.64 1.46", "Sn -4.57 1.58 0.00", "S -2.74 0.53 1.46", "S -4.57 -0.53 -1.46", "Sn -0.91 -4.75 0.00", "Sn -2.74 -1.58 0.00", "S -0.91 -2.64 1.46", "S -2.74 -3.69 -1.46"], "top_of_the_path": ["Ir -0.65 -0.68 -0.62", "Sn -0.98 1.75 0.16", "S 0.88 0.38 1.25", "S -1.34 -0.28 -2.59", "S -0.91 3.75 1.63", "S -2.81 2.69 -1.31", "Sn 2.82 -4.86 -0.06", "Sn 1.47 -1.91 -0.82", "S 2.70 -2.61 1.19", "S 1.04 -4.06 -1.79", "Sn 2.68 1.58 -0.04", "S 4.50 0.47 1.43", "S 3.12 -0.45 -1.79", "Sn 0.94 4.75 0.08", "S 2.73 3.65 1.52", "S 0.85 2.72 -1.43", "Sn 4.71 -1.59 -0.06", "S -4.62 -2.67 1.63", "Sn -4.62 1.61 0.20", "S -2.86 0.60 1.65", "S -4.64 -0.50 -1.31", "Sn -0.94 -4.69 -0.04", "Sn -2.92 -1.61 0.16", "S -0.80 -2.53 1.25", "S -2.85 -3.68 -1.43"]}, "run_times": ["relaxation with r²SCAN+rVV10 in our DFT code (3 atoms): 7 s on 8 vCPUs (AMD EPYC).", "starting structures, relaxed by the learned potential PET-MAD-S 1.6 (48 atoms): 23 s on 4 vCPUs (AMD EPYC).", "r²SCAN+rVV10 relaxations in our DFT code, with searches for lower electronic states, 18 runs (48 to 49 atoms): 19 to 513 s each on 16 vCPUs (AMD EPYC, Intel Xeon).", "a search for resting places and paths, by the learned potential PET-MAD-S 1.6 (49 atoms): 674 s on 8 vCPUs (Intel Xeon).", "r²SCAN+rVV10 climbing elastic band in our DFT code, with a search for lower electronic states at its top, 10 runs (49 atoms): 650 to 1,460 s each on 16 vCPUs (AMD EPYC, Intel Xeon).", "single points in our DFT code, with searches for lower electronic states, by r²SCAN+rVV10, rev-vdW-DF2, RPBE, 4 runs (1 to 49 atoms): 139 to 633 s each on 16 vCPUs (AMD EPYC, Intel Xeon).", "HSE06+rVV10 single point in our DFT code, started from r²SCAN+rVV10's, with searches for lower electronic states, 4 runs (1 to 49 atoms): 19 to 38 s each on one H200.", "single points in our DFT code, with searches for lower electronic states, by r²SCAN+rVV10 (48 atoms): 234 s on 16 vCPUs (AMD EPYC).", "r²SCAN+rVV10 relaxation of the solid metal in our DFT code (1 atoms): 9 s on 8 vCPUs (AMD EPYC)."]}